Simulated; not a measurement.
{"formula": "Ti6PtGa", "space_group": "Pm-3", "property": "plasma frequency and Fermi velocity", "method": {"name": "r²SCAN", "program": "The DFT code and BoltzTraP2 26.3.1", "known_error": "In our tests on 28 metals, its plasma frequencies missed the measured ones by 13% in the median and were mostly too high, most of all in the magnets Fe and FeSn, at 1.7 and 2.6 times the measured."}, "notes": ["BoltzTraP2 interpolated the bands from 238 irreducible k-points. The sums over the Fermi surface are at 300 K, without spin–orbit coupling. The plasma frequency is Drude's, unscreened. All electrons are taken to have one mean free path λ, which isn't calculated. Correlations that make electrons heavier are left out.", "These are the figures of the magnetic order that is given, and can change much with that order."], "caution": "The crystal's structure or ground state is in some doubt; see the notes after the results.", "structure": {"cell": {"a": 5.04}, "sites": [["Ti", "6f", 0.2451, 0, 0.5], ["Pt", "1a", 0, 0, 0], ["Ga", "1b", 0.5, 0.5, 0.5]], "relaxed_in": "r²SCAN", "starting_structure": "a calculated one from the Open Quantum Materials Database"}, "values": {"plasma_frequency_eV": 2.89, "rms_fermi_velocity_1e5_m_per_s": 2.22, "resistivity_times_mean_free_path_1e-16_ohm_m2": 14.1, "spin_polarisation_of_current_percent": 7}, "ground_state": {"method": "r²SCAN", "program": "dft", "energy_above_hull_meV_per_atom": 10, "magnetic_order": "ferromagnetic", "kind_of_order_is_decided_in_this_method": false}, "notes_on_the_results": {"notes": ["The mean plasma frequency is 2.11 eV for the majority spin and 1.97 eV for the minority spin, which add in squares. In these sums the two spins have 0.56 and 0.47 states per eV and atom, with root-mean-square velocities of 2.20 and 2.24 × 10⁵ m/s. With one relaxation time, the current's spin polarisation is 7%, in favour of the majority spin.", "The remaining notes are on the crystal's structure and ground state.", "The magnetic order is undecided, since the lowest states are too close to rank with confidence. DFT often gives a metal weak moments that the real one lacks, so this one's may not be real."]}, "run_times": {"this_property": ["r²SCAN single point with band energies (8 atoms, 686 k-points, bands at 45 k-points, spin-polarised): 24 s on 4 vCPUs (AMD EPYC).", "r²SCAN single point with band energies, 4 runs (8 atoms, 686 k-points, spin-polarised): from 12 s (bands at 90 k-points) to 21 s (bands at 320 k-points) on 16 vCPUs (AMD EPYC), summing to 74 s.", "BoltzTraP2, band interpolation and Boltzmann transport, 3 runs (8 atoms): from 6 s (17 bands, 45 irreducible k-points) to 8 s (18 bands, 238 irreducible k-points) on 4 vCPUs (AMD EPYC), summing to 20 s.", "Together these used 23 vCPU-minutes."]}}